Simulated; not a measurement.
{"series": "Permittivity and gap: perovskite SrTiO₃ with n times 1 Ba for Sr, in the lowest arrangement found, as a (001) film at +1% biaxial strain", "what_changes": "the share", "about": "These values are gathered from the members' own records, and the series may have further members that aren't given here. A pair of members is compared in the methods that have both. The methods disagree on it if two put it in opposite orders, each by more than any stated margin, and it's otherwise too close to tell if one is within that margin. Signs are counted likewise. A percentage is null where the mean size is within the margin. Agreement between methods doesn't show that they're right.", "quantities": [{"quantity": "1000 over the static permittivity normal to the film", "methods_and_checks": [{"for": ["n = 0"], "about": "DFT in VASP at 0 K, in small ordered cells, from structures that the learned potential PET-MAD proposed. Each functional has its own relaxations. A ferroelectric cell's permittivity is that of one frozen domain. So a dopant or strain that makes it more polar can lower it here, and yet raise it at room temperature, by bringing the Curie point nearer. No such permittivity has a check against measurements. Of the checks against measurements that bear on such cells, r²SCAN+rVV10 passed 2 and missed 3, as the members' records say. Undoped SrTiO₃ is slightly ferroelectric here in r²SCAN+rVV10 and PBEsol, but not in the LDA, so a change that undoes this can raise its permittivity. The real crystal isn't polar even when cold, because of its ions' quantum motion, which is left out here."}, {"for": ["n = 1 in 4 formula units, Sr₃BaTi₄O₁₂", "n = 3 in 4 formula units, SrBa₃Ti₄O₁₂"], "about": "DFT in VASP at 0 K, in small ordered cells, from structures that the learned potential PET-MAD proposed. Each functional has its own relaxations. A ferroelectric cell's permittivity is that of one frozen domain. So a dopant or strain that makes it more polar can lower it here, and yet raise it at room temperature, by bringing the Curie point nearer. No such permittivity has a check against measurements. Of the checks against measurements that bear on such cells, r²SCAN+rVV10 passed 2 and missed 4, as the members' records say. It missed the check of changes with doping and alloying. A doped cell is one arrangement in one shape of cell, either of which can decide the sign of a change. Undoped SrTiO₃ is slightly ferroelectric here in r²SCAN+rVV10 and PBEsol, but not in the LDA, so a change that undoes this can raise its permittivity. The real crystal isn't polar even when cold, because of its ions' quantum motion, which is left out here."}], "members": [{"member": "n = 0", "note": "By formal charges, its ions' shifts give a polarisation in µC/cm² of 17.2 in r²SCAN+rVV10, 19.5 in PBEsol and 14.5 in the LDA. Its own record lists a doubt.", "r²SCAN+rVV10": 4.9, "PBEsol": 4.0, "LDA": 5.8}, {"member": "n = 1 in 4 formula units, Sr₃BaTi₄O₁₂", "note": "By formal charges, its ions' shifts give a polarisation in µC/cm² of 20 in r²SCAN+rVV10, 21.7 in PBEsol and 17.6 in the LDA. Its own record lists a doubt.", "r²SCAN+rVV10": 4.6, "PBEsol": 4.3, "LDA": 5.7}, {"member": "n = 3 in 4 formula units, SrBa₃Ti₄O₁₂", "note": "By formal charges, its ions' shifts give a polarisation in µC/cm² of 23.6 in r²SCAN+rVV10, 23.8 in PBEsol and 20.1 in the LDA. Its own record lists a doubt.", "r²SCAN+rVV10": 2.3, "PBEsol": 2.4, "LDA": 4.3}], "agreement": {"margin": 0.3, "all methods": {"on_each_member's_sign": {"agree": 3, "disagree": 0}, "on_each_pair's_order": {"agree": 2, "disagree": 0, "too_close_to_tell": 1}}, "PBEsol against r²SCAN+rVV10": {"on_each_member's_sign": {"agree": 3, "disagree": 0}, "on_each_pair's_order": {"agree": 2, "disagree": 0, "too_close_to_tell": 1}, "mean_difference": -0.367, "mean_absolute_difference_as_percent_of_the_mean_size": 11.0, "mean_absolute_difference_in_changes_between_members_as_percent_of_their_mean_size": 38.5}, "LDA against r²SCAN+rVV10": {"on_each_member's_sign": {"agree": 3, "disagree": 0}, "on_each_pair's_order": {"agree": 2, "disagree": 0, "too_close_to_tell": 1}, "mean_difference": 1.33, "mean_absolute_difference_as_percent_of_the_mean_size": 33.9, "mean_absolute_difference_in_changes_between_members_as_percent_of_their_mean_size": 42.3}}}, {"quantity": "1000 over the mean static permittivity", "methods_and_checks": [{"for": ["n = 0"], "about": "DFT in VASP at 0 K, in small ordered cells, from structures that the learned potential PET-MAD proposed. Each functional has its own relaxations. A ferroelectric cell's permittivity is that of one frozen domain. So a dopant or strain that makes it more polar can lower it here, and yet raise it at room temperature, by bringing the Curie point nearer. No such permittivity has a check against measurements. Of the checks against measurements that bear on such cells, r²SCAN+rVV10 passed 2 and missed 3, as the members' records say. Undoped SrTiO₃ is slightly ferroelectric here in r²SCAN+rVV10 and PBEsol, but not in the LDA, so a change that undoes this can raise its permittivity. The real crystal isn't polar even when cold, because of its ions' quantum motion, which is left out here."}, {"for": ["n = 1 in 4 formula units, Sr₃BaTi₄O₁₂", "n = 3 in 4 formula units, SrBa₃Ti₄O₁₂"], "about": "DFT in VASP at 0 K, in small ordered cells, from structures that the learned potential PET-MAD proposed. Each functional has its own relaxations. A ferroelectric cell's permittivity is that of one frozen domain. So a dopant or strain that makes it more polar can lower it here, and yet raise it at room temperature, by bringing the Curie point nearer. No such permittivity has a check against measurements. Of the checks against measurements that bear on such cells, r²SCAN+rVV10 passed 2 and missed 4, as the members' records say. It missed the check of changes with doping and alloying. A doped cell is one arrangement in one shape of cell, either of which can decide the sign of a change. Undoped SrTiO₃ is slightly ferroelectric here in r²SCAN+rVV10 and PBEsol, but not in the LDA, so a change that undoes this can raise its permittivity. The real crystal isn't polar even when cold, because of its ions' quantum motion, which is left out here."}], "members": [{"member": "n = 0", "note": "By formal charges, its ions' shifts give a polarisation in µC/cm² of 17.2 in r²SCAN+rVV10, 19.5 in PBEsol and 14.5 in the LDA. Its own record lists a doubt.", "r²SCAN+rVV10": 6.4, "PBEsol": 5.9, "LDA": 3.9}, {"member": "n = 1 in 4 formula units, Sr₃BaTi₄O₁₂", "note": "By formal charges, its ions' shifts give a polarisation in µC/cm² of 20 in r²SCAN+rVV10, 21.7 in PBEsol and 17.6 in the LDA. Its own record lists a doubt.", "r²SCAN+rVV10": 8.0, "PBEsol": 7.7, "LDA": 7.4}, {"member": "n = 3 in 4 formula units, SrBa₃Ti₄O₁₂", "note": "By formal charges, its ions' shifts give a polarisation in µC/cm² of 23.6 in r²SCAN+rVV10, 23.8 in PBEsol and 20.1 in the LDA. Its own record lists a doubt.", "r²SCAN+rVV10": 5.8, "PBEsol": 6.0, "LDA": 8.5}], "agreement": {"margin": 0.3, "all methods": {"on_each_member's_sign": {"agree": 3, "disagree": 0}, "on_each_pair's_order": {"agree": 1, "disagree": 2}}, "PBEsol against r²SCAN+rVV10": {"on_each_member's_sign": {"agree": 3, "disagree": 0}, "on_each_pair's_order": {"agree": 2, "disagree": 0, "too_close_to_tell": 1}, "mean_difference": -0.2, "mean_absolute_difference_as_percent_of_the_mean_size": 5.0, "mean_absolute_difference_in_changes_between_members_as_percent_of_their_mean_size": 31.8}, "LDA against r²SCAN+rVV10": {"on_each_member's_sign": {"agree": 3, "disagree": 0}, "on_each_pair's_order": {"agree": 1, "disagree": 2}, "mean_difference": -0.133, "mean_absolute_difference_as_percent_of_the_mean_size": 28.7, "mean_absolute_difference_in_changes_between_members_as_percent_of_their_mean_size": 236.4}}}, {"quantity": "the permittivity between fields of ±1 MV/cm normal to the film", "methods_and_checks": [{"for": ["n = 0"], "about": "DFT in VASP at 0 K, in small ordered cells, from structures that the learned potential PET-MAD proposed. Each functional has its own relaxations. Of the checks against measurements that bear on such cells, r²SCAN+rVV10 passed none and missed 1, as the members' records say."}, {"for": ["n = 1 in 4 formula units, Sr₃BaTi₄O₁₂", "n = 3 in 4 formula units, SrBa₃Ti₄O₁₂"], "about": "DFT in VASP at 0 K, in small ordered cells, from structures that the learned potential PET-MAD proposed. Each functional has its own relaxations. Of the checks against measurements that bear on such cells, r²SCAN+rVV10 passed none and missed 1, as the members' records say. A doped cell is one arrangement in one shape of cell, either of which can decide the sign of a change."}], "members": [{"member": "n = 0", "note": "Its own record lists a doubt.", "r²SCAN+rVV10": 150.0, "PBEsol": 160.0, "LDA": 139.0}, {"member": "n = 1 in 4 formula units, Sr₃BaTi₄O₁₂", "note": "Its own record lists a doubt.", "r²SCAN+rVV10": 154.0, "PBEsol": 161.0, "LDA": 143.0}, {"member": "n = 3 in 4 formula units, SrBa₃Ti₄O₁₂", "note": "Its own record lists a doubt.", "r²SCAN+rVV10": 170.0, "PBEsol": 172.0, "LDA": 150.0}], "agreement": {"margin": 4.5, "all methods": {"on_each_member's_sign": {"agree": 3, "disagree": 0}, "on_each_pair's_order": {"agree": 2, "disagree": 0, "too_close_to_tell": 1}}, "PBEsol against r²SCAN+rVV10": {"on_each_member's_sign": {"agree": 3, "disagree": 0}, "on_each_pair's_order": {"agree": 2, "disagree": 0, "too_close_to_tell": 1}, "mean_difference": 6.33, "mean_absolute_difference_as_percent_of_the_mean_size": 4.0, "mean_absolute_difference_in_changes_between_members_as_percent_of_their_mean_size": 40.0}, "LDA against r²SCAN+rVV10": {"on_each_member's_sign": {"agree": 3, "disagree": 0}, "on_each_pair's_order": {"agree": 2, "disagree": 0, "too_close_to_tell": 1}, "mean_difference": -14.0, "mean_absolute_difference_as_percent_of_the_mean_size": 8.9, "mean_absolute_difference_in_changes_between_members_as_percent_of_their_mean_size": 45.0}}}, {"quantity": "the gap, in eV", "methods_and_checks": [{"for": ["n = 0"], "about": "DFT in VASP at 0 K, in small ordered cells, from structures that the learned potential PET-MAD proposed. Each functional has its own relaxations, but for the hybrids and any G₀W₀, which are on the r²SCAN+rVV10 structures. Of the checks against measurements that bear on such cells, HSE06 passed 1 and missed none, as the members' records say."}, {"for": ["n = 1 in 4 formula units, Sr₃BaTi₄O₁₂", "n = 3 in 4 formula units, SrBa₃Ti₄O₁₂"], "about": "DFT in VASP at 0 K, in small ordered cells, from structures that the learned potential PET-MAD proposed. Each functional has its own relaxations, but for the hybrids and any G₀W₀, which are on the r²SCAN+rVV10 structures. Of the checks against measurements that bear on such cells, HSE06 passed 1 and missed none, as the members' records say. A doped cell is one arrangement in one shape of cell, either of which can decide the sign of a change."}], "members": [{"member": "n = 0", "note": "Its own record lists a doubt.", "r²SCAN+rVV10": 2.5, "PBEsol": 2.17, "LDA": 2.09, "HSE06": 3.62, "dielectric-dependent hybrid": 3.59}, {"member": "n = 1 in 4 formula units, Sr₃BaTi₄O₁₂", "note": "Its own record lists a doubt.", "r²SCAN+rVV10": 2.44, "PBEsol": 2.05, "LDA": 1.98, "HSE06": 3.56, "dielectric-dependent hybrid": 3.54}, {"member": "n = 3 in 4 formula units, SrBa₃Ti₄O₁₂", "note": "Its own record lists a doubt.", "r²SCAN+rVV10": 2.56, "PBEsol": 2.15, "LDA": 2.04, "HSE06": 3.67, "dielectric-dependent hybrid": 3.68}], "agreement": {"margin": 0.02, "all methods": {"on_each_member's_sign": {"agree": 3, "disagree": 0}, "on_each_pair's_order": {"agree": 2, "disagree": 1}}, "PBEsol against r²SCAN+rVV10": {"on_each_member's_sign": {"agree": 3, "disagree": 0}, "on_each_pair's_order": {"agree": 2, "disagree": 0, "too_close_to_tell": 1}, "mean_difference": -0.377, "mean_absolute_difference_as_percent_of_the_mean_size": 15.1, "mean_absolute_difference_in_changes_between_members_as_percent_of_their_mean_size": 66.7}, "LDA against r²SCAN+rVV10": {"on_each_member's_sign": {"agree": 3, "disagree": 0}, "on_each_pair's_order": {"agree": 2, "disagree": 1}, "mean_difference": -0.463, "mean_absolute_difference_as_percent_of_the_mean_size": 18.5, "mean_absolute_difference_in_changes_between_members_as_percent_of_their_mean_size": 91.7}, "HSE06 against r²SCAN+rVV10": {"on_each_member's_sign": {"agree": 3, "disagree": 0}, "on_each_pair's_order": {"agree": 3, "disagree": 0}, "mean_difference": 1.12, "mean_absolute_difference_as_percent_of_the_mean_size": 44.7, "mean_absolute_difference_in_changes_between_members_as_percent_of_their_mean_size": 8.3}, "dielectric-dependent hybrid against r²SCAN+rVV10": {"on_each_member's_sign": {"agree": 3, "disagree": 0}, "on_each_pair's_order": {"agree": 3, "disagree": 0}, "mean_difference": 1.1, "mean_absolute_difference_as_percent_of_the_mean_size": 44.1, "mean_absolute_difference_in_changes_between_members_as_percent_of_their_mean_size": 25.0}}}]}